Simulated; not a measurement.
{"formula": "Bi10Mo3O24", "space_group": "C2", "property": "point defect", "of": {"defect": "N on O's site", "site": ["O", "4c", 0.1757, 0.1386, 0.8372]}, "method": {"name": "HSE06 supercell at one k-point, with the atoms held where r²SCAN left them after a search in PBEsol, and corrected for its size", "program": "VASP 6.6.1, with our DFT code for the band gap and the permittivities, and pydefect 0.10.1 for the correction", "known_error": "Only two deep acceptors' levels were checked, which were 0.06 and 0.13 eV deeper than measured."}, "notes": ["Charges from +3 to −1 were calculated, in a supercell of 74 atoms whose images lie 10.4 Å apart. There, at one mean-value k-point, away from Γ, VASP relaxed 18 defect structures with PBEsol, and then, with r²SCAN, the best at each charge that the defect held. A relaxation stops, often at its first step in the second functional, once it is predicted to gain under 4 meV more in the first or 8 meV in the second, and that gain is counted. One that runs out of steps may have up to 50 meV left. The size correction (after Kumagai and Oba) uses a static permittivity of 24 to 39 by axis. Of three sites it is on the one that is lowest at a charge of −1, by 0.21 and 0.39 eV in PBEsol. Its other charges were started only there, and on another site its levels may differ. Of the 13 sites that O has, only three were calculated.", "Only the nearest neighbours are listed, so longer bonds may be left out.", "In such a compound of Bi and Mo, HSE06's gap may be too wide as well as too narrow, and the levels' depths err with it.", "The remaining notes are on the crystal's structure and ground state.", "With spin–orbit coupling a gap in r²SCAN is usually too narrow, so it needn't be nearer the real one than the gap without."], "caution": "Some of these results are doubtful; see the notes after them.", "structure": {"cell": {"a": 23.734, "b": 5.658, "c": 8.729, "beta": 95.89}, "sites": [["Bi", "4c", 0.0367, 0.0003, 0.324], ["Bi", "4c", 0.0759, 0.5, 0.5907], ["Bi", "4c", 0.1483, 0.4789, 0.2475], ["Bi", "4c", 0.1929, 0.9182, 0.5458], ["Bi", "4c", 0.2397, 0.4764, 0.8126], ["Mo", "2a", 0, 0.5169, 0], ["Mo", "4c", 0.1265, 0.9575, 0.9251], ["O", "2b", 0, 0.2047, 0.5], ["O", "2b", 0, 0.7186, 0.5], ["O", "4c", 0.0102, 0.3472, 0.8353], ["O", "4c", 0.06, 0.6987, 0.0512], ["O", "4c", 0.0757, 0.892, 0.7666], ["O", "4c", 0.1029, 0.2669, 0.405], ["O", "4c", 0.1086, 0.1364, 0.0813], ["O", "4c", 0.1084, 0.7557, 0.4247], ["O", "4c", 0.171, 0.7153, 0.9892], ["O", "4c", 0.1757, 0.1386, 0.8372], ["O", "4c", 0.1757, 0.5725, 0.6438], ["O", "4c", 0.222, 0.7493, 0.3478], ["O", "4c", 0.2231, 0.2642, 0.313]], "relaxed_in": "r²SCAN", "starting_structure": "a calculated one from the Materials Project"}, "values": {"host_band_gap_eV": 3.82, "stable_charges": [2, -1], "further_charges_may_be_stable": true, "transition_levels": [{"charges": "+2/-1", "above_valence_band_eV": 1.22, "below_conduction_band_eV": 2.6}]}, "ground_state": {"method": "r²SCAN", "program": "our DFT code", "energy_above_hull_meV_per_atom": 0, "magnetic_order": "none"}, "notes_on_the_results": {"notes": ["VASP then ran HSE06 on six of the defect's structures and on the perfect cell, with the atoms held. Those are the states that were stable in r²SCAN or might become so, and the hybrid hasn't tested any other charge. The valence-band top is the perfect cell's highest level, moved by r²SCAN's step from its k-point to the true top, and the gap of 3.8 eV is HSE06's by our DFT code. These values leave out spin–orbit coupling, which narrows the ground state's gap by 0.12 eV.", "As the Fermi level rises through the gap, the defect's charge goes from +2 to −1. (+2/−1) lies 1.22 eV above the valence-band top and 2.60 eV below the conduction-band bottom. It takes more than one electron at once (negative U), and there the charge +1 lies 0.05 eV higher and 0 lies 0.52 eV higher.", "Counting from the valence-band top, the study from r²SCAN's energies, in the same gap, has (+3/+2) at 0.27 eV; (+2/−1) at 1.11 eV.", "At a charge of −1, it has 1 Mo at 1.77 Å, where O had 1 Mo at 1.78 Å. At a charge of +2, with one unpaired electron and 79% of the atoms' spin on one N and one O, it has 1 O at 1.35 Å and 1 Mo at 1.98 Å, where O had 1 Mo at 1.78 Å, and lies 0.8 Å off the site.", "At a charge of +3, HSE06 leaves a force of 0.8 eV/Å, net of any in the perfect cell, on an atom of a localised state that misses being stable by 0.13 eV, so that state might gain up to some tenths of an eV by relaxing.", "The remaining notes are on the crystal's structure and ground state.", "The ground state's band edges weren't searched for again with spin–orbit coupling, so its gap with that may be too wide.", "Without spin–orbit coupling, a wide gap in r²SCAN of an oxide of Bi is typically within about 10% of the measured edge of absorption."]}, "run_times": {"this_property": ["Our DFT code, r²SCAN single point (37 atoms, 25 k-points): 18 s on 16 vCPUs (AMD EPYC).", "Our DFT code, HSE06 single point with band energies (37 atoms, 15 k-points, bands at 4 k-points): 6.4 min on 16 vCPUs (AMD EPYC).", "Our DFT code, r²SCAN single point with band energies (37 atoms, 36 k-points, bands at 4 k-points): 24 s on 16 vCPUs (AMD EPYC).", "Our DFT code, r²SCAN DFPT Γ-point phonons, permittivity and Born charges with their ground state (37 atoms, 25 k-points, further k-points of its own for the field's response): 4.8 min on 16 vCPUs (AMD EPYC).", "Our DFT code, r²SCAN DFPT Γ-point phonons with their ground state (37 atoms, 80 k-points): 26 min on 16 vCPUs (AMD EPYC).", "pydefect, finite-size charge corrections, 30 runs: 2 to 4 s each on 4 vCPUs (AMD EPYC), summing to 71 s.", "Its runs, timed or not, include those on the perfect crystal, and the semilocal search for the defect's structures."]}}